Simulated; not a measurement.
{"formula": "Gd2Nb3Ge4", "space_group": "Pnma", "property": "Bader charges", "method": {"name": "r²SCAN, with Bader's analysis of the density", "program": "our DFT code", "known_error": "In our tests on over 100 crystals, our DFT code's and VASP's mean charges of an element differed by 0.01 e in the median, and by about 0.3 e at most, in perchlorates, where our DFT code's match a calculation with all the electrons."}, "notes": ["Sites are numbered by element in the order of the structure's list, and are given only where an element's atoms differ by 0.05 e or more.", "A Bader charge is not an oxidation state: in a salt it's usually smaller, and in an alloy it also counts how the atoms share the space.", "Our own script averages the atoms' charges, and gives any maximum of the density on a bond between two like atoms of a non-metal or metalloid to those atoms.", "Electrons between the atoms, as in an electride, count as an atom's unless the density has a maximum there.", "The remaining notes are on the crystal's structure and ground state.", "r²SCAN can choose the wrong magnetic order in a metal."], "caution": "The crystal's structure or ground state is in some doubt; see the notes after the results.", "structure": {"cell": {"a": 7.023, "b": 13.586, "c": 7.212}, "sites": [["Gd", "8d", 0.0019, 0.0954, 0.1731], ["Nb", "4c", 0.1641, 0.25, 0.514], ["Nb", "8d", 0.1595, 0.6274, 0.3277], ["Ge", "4c", 0.0399, 0.25, 0.8773], ["Ge", "4c", 0.3049, 0.25, 0.1332], ["Ge", "8d", 0.1719, 0.0422, 0.5399]], "relaxed_in": "r²SCAN", "starting_structure": "a calculated one from the Materials Project"}, "values": {"mean_charges_e": {"Gd": 1.41, "Nb": 0.78, "Ge": -1.29}, "charges_of_unlike_sites_e": {"Nb1": 0.7, "Nb2": 0.81, "Ge1": -1.23, "Ge2": -1.27, "Ge3": -1.33}, "mean_basin_volumes_Å3": {"Gd": 17.3, "Nb": 16.7, "Ge": 21.8}}, "ground_state": {"method": "r²SCAN", "program": "our DFT code", "energy_above_hull_meV_per_atom": 0, "magnetic_order": "antiferromagnetic", "kind_of_order_is_decided_in_this_method": false}, "notes_on_the_results": {"notes": ["The remaining notes are on the crystal's structure and ground state.", "The magnetic order is undecided, since the lowest states are too close to rank with confidence."]}, "run_times": {"this_property": ["Our DFT code, r²SCAN single point with Bader charges (36 atoms, 144 k-points, spin-polarised): 7.3 min on 16 vCPUs (Intel Xeon)."]}}